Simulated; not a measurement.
{"material": "amorphous Ta₄₆Ti₃₈Ge₁₆ oxide", "nominal_atomic_percent": {"Ge": 4.95, "O": 69.04, "Ta": 14.24, "Ti": 11.76}, "how_its_cells_were_made": "The learned potential PET-MAD-S 1.6 cooled 6 melts of about 99 atoms (starting temperature 3800 to 4500 K) at 84 to 98 K/ps, with its pressure corrected to DFT's, to 45% of their starting temperature, and then to 300 K in a few ps. VASP, in r²SCAN+rVV10 without spin, then relaxed each glass's atoms and volume at 0 K. Springs kept the hot anions from pairing. So fast a quench leaves more disorder than a real glass has, and the composition may really crystallise or unmix.", "cell": "Number 3 of 6. One cell's values scatter about the glass's.", "atoms_in_the_cell": {"Ge": 5, "O": 67, "Ta": 14, "Ti": 11}, "structure": {"method": "A learned potential's quench, last relaxed in r²SCAN+rVV10 by our DFT code.", "cubic_cell_side_angstrom": 10.866, "positions_angstrom": {"Ge": [[8.84, 0.97, 10.37], [6.93, 2.72, 4.45], [3.36, 4.2, 1.63], [8.51, 3.98, 9.42], [1.0, 0.36, 10.5]], "O": [[2.43, 4.23, 0.12], [8.46, 6.23, 6.54], [7.13, 0.29, 7.49], [3.42, 8.57, 9.3], [4.63, 6.51, 0.11], [5.62, 6.91, 4.04], [10.04, 4.55, 10.16], [1.61, 10.84, 8.89], [6.03, 1.5, 10.47], [9.51, 4.41, 1.93], [2.13, 7.32, 7.56], [4.81, 4.44, 9.39], [10.11, 5.38, 4.32], [7.93, 9.19, 4.7], [3.49, 5.67, 2.52], [7.78, 8.8, 7.02], [8.25, 6.92, 3.16], [5.13, 8.49, 2.07], [5.71, 9.8, 4.03], [0.64, 5.95, 1.24], [9.64, 7.69, 1.01], [8.01, 3.75, 5.34], [8.59, 10.15, 10.25], [2.64, 8.01, 1.02], [5.74, 2.73, 7.5], [0.76, 9.77, 2.14], [4.12, 10.29, 0.65], [7.41, 3.83, 0.07], [3.38, 4.21, 7.07], [2.61, 9.65, 7.16], [1.94, 1.14, 0.84], [1.74, 5.01, 8.75], [5.13, 9.47, 6.5], [2.79, 2.15, 8.8], [0.61, 9.5, 10.51], [10.78, 8.73, 5.09], [8.32, 1.59, 1.07], [10.64, 8.93, 7.76], [0.34, 5.46, 6.64], [7.26, 3.21, 2.76], [6.41, 1.18, 5.15], [8.6, 7.61, 9.28], [4.02, 6.89, 6.08], [3.1, 0.12, 3.18], [2.82, 8.35, 3.99], [5.63, 7.31, 8.07], [4.76, 0.26, 8.57], [6.19, 8.75, 10.38], [10.52, 1.43, 10.33], [0.85, 7.22, 9.93], [10.68, 2.91, 5.7], [5.09, 3.93, 1.12], [0.49, 7.52, 3.0], [5.65, 1.17, 2.27], [7.55, 9.2, 1.84], [7.28, 5.31, 9.0], [10.84, 2.04, 2.87], [9.56, 0.14, 6.07], [9.19, 3.94, 7.8], [5.32, 3.54, 4.71], [3.45, 1.5, 6.14], [0.98, 0.29, 4.38], [8.67, 1.66, 3.94], [2.76, 2.89, 2.65], [2.39, 5.52, 4.88], [8.18, 2.1, 9.17], [7.21, 6.61, 0.51]], "Ta": [[1.38, 8.74, 8.66], [10.32, 1.38, 4.81], [0.82, 8.04, 1.06], [3.18, 0.56, 7.75], [4.42, 8.44, 0.09], [4.7, 10.44, 2.44], [8.03, 8.4, 0.14], [9.91, 6.15, 2.68], [9.53, 4.63, 6.11], [7.5, 7.09, 7.9], [6.03, 5.29, 10.65], [6.84, 8.22, 3.32], [6.67, 10.25, 5.82], [3.69, 6.7, 4.12]], "Ti": [[6.36, 2.39, 1.08], [1.16, 9.2, 3.82], [2.08, 5.65, 6.71], [9.1, 2.73, 2.34], [3.14, 3.9, 9.08], [4.09, 8.14, 7.35], [9.55, 9.21, 6.26], [4.5, 3.03, 6.21], [1.79, 1.35, 2.63], [0.76, 5.35, 10.34], [6.29, 1.4, 8.58]]}}, "density": {"method": "The volume that VASP's r²SCAN+rVV10 gave after the learned potential's quench.", "known_error": "It was 4% from the measured density (root mean square) in 45 oxide glasses and dense films.", "g_per_cm3": 5.82}, "thermal_conductivity": {"method": "Calculated by the harmonic theory of Allen and Feldman, in r²SCAN+rVV10 without spin, by our plane-wave PAW DFT code. That relaxed the cell's atoms again at its volume, to 0.003 eV/Å, and found its force constants by perturbation theory, at 500 eV and Γ. They were interpolated to 4×4×4 wavevectors, with the long-ranged forces of the Born charges. A mode's diffusivity sums its couplings to the others by the heat flux, and we gave that sum's delta function a Gaussian's standard deviation of 1.2 meV, which is four spacings of the lower half of the modes. The modes have Bose–Einstein statistics, and the structure is frozen at every temperature. Anharmonicity, the long free paths of sound waves, any electrons' heat and a film's interfaces are left out.", "known_error": "It usually reads low, and it failed its check on films. For about 55 bulk oxide glasses at room temperature, it gave a median 0.8 of the measured value, and 0.65 to 1.1 for eight in ten. About a quarter of those were measured as diffusivities, which we multiplied by our own heat capacities. For 19 oxide and nitride films the median was 0.8 too, but that range was 0.5 to 1.6, and it predicted the changes between one laboratory's films no better than assuming none. In–Zn and In–Ga–Zn oxides read 0.45 to 0.75, and no oxide of Hf or Zr could be checked. Other temperatures are nearly unchecked, and the cold values can be much lower still, as Si₃N₄'s was at 100 K.", "at_300_k_w_per_m_k": 0.788, "along_x_y_and_z_at_300_k_w_per_m_k": [0.831, 0.765, 0.768], "by_temperature_w_per_m_k": {"100 K": 0.386, "150 K": 0.533, "200 K": 0.642, "250 K": 0.725, "300 K": 0.788, "400 K": 0.873, "500 K": 0.924, "600 K": 0.956}}, "dielectric_response": {"method": "Perturbation theory in r²SCAN+rVV10 by our DFT code, on a shifted 2×2×2 mesh, with the ions' part from the harmonic modes at Γ. One soft mode can dominate that part in a cell.", "known_error": "These weren't themselves checked against measurements. In 356 oxide cells both constants were a median 2% above those of a method in VASP, whose static constant erred by about 25% against measured oxides. That one was 1.6 to 1.8 times too high for five of nine films with much La or Zr, and only 0.4 to 0.6 of the four highest measured constants, those of Nb₂O₅, SrTa₂O₆, LaLuO₃ and a bismuth borate.", "electronic_dielectric_constant": 4.38, "static_dielectric_constant": 18.8, "mean_born_charges_e": {"Ge": 4.22, "O": -2.44, "Ta": 6.28, "Ti": 4.97}}, "run_times": ["r²SCAN+rVV10 relaxation, perturbation theory with a field and Allen–Feldman sums in our DFT code (97 atoms): 560 s on 16 vCPUs (AMD EPYC)."]}